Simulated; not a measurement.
{"formula": "TlAgThCl6", "space_group": "P-31c", "property": "spin–orbit splittings at the band edges", "method": {"name": "r²SCAN with spin–orbit coupling", "program": "dft", "known_error": "In our tests on 11 semiconductors with no atom heavier than tellurium, r²SCAN's split-off energies were typically 5% under the measured ones (in Carrier and Wei, arXiv:cond-mat/0403409), while its gaps are usually too narrow, and its spin splittings have had only one test against measurement (Sakano et al., arXiv:1205.3005)."}, "notes": ["The bands, and so the gap, were made self-consistent with spin–orbit coupling, with no atom moved.", "The crystal has an inversion, which with time reversal keeps every level twofold, so no band's spins are split.", "The remaining notes are on the crystal's structure and ground state.", "r²SCAN+rVV10 puts Cu's and Ag's filled d levels too high, so such a compound's gap is typically 1 to 2 eV too narrow, and can close.", "With spin–orbit coupling a gap in r²SCAN+rVV10 is usually too narrow, so it needn't be nearer the real one than the gap without."], "values": {"r²SCAN_gap_without_the_coupling_eV": 3.69, "r²SCAN_gap_with_the_coupling_eV": 3.54, "valence_top_at": "H", "conduction_bottom_at": "Γ", "valence_spin_splitting_meV": 0, "valence_spin_splitting_coefficient_α_eV_Å": 0, "conduction_spin_splitting_meV": 0, "conduction_spin_splitting_coefficient_α_eV_Å": 0}, "structure": {"cell": {"a": 6.956, "c": 13.675}, "sites": [["Tl", "2b", 0, 0, 0], ["Ag", "2c", "1/3", "2/3", 0.25], ["Th", "2d", "2/3", "1/3", 0.25], ["Cl", "12i", 0.0053, 0.368, 0.6346]], "relaxed_in": "r²SCAN+rVV10", "starting_structure": "a calculated one from the Alexandria database"}, "ground_state": {"method": "r²SCAN+rVV10", "program": "dft", "energy_above_hull_meV_per_atom": 72, "magnetic_order": "none"}, "notes_on_the_results": {"notes": ["Without the coupling, neither edge is a threefold level that lies clear of the other bands, so no split-off energy is given."]}, "run_times": {"this_property": ["r²SCAN single point, 2 runs (18 atoms): 10 s (32 k-points) and 15 s (75 k-points) on 4 vCPUs (AMD EPYC).", "r²SCAN single point with band energies (18 atoms, 32 k-points, bands at 29 k-points): 18 s on 16 vCPUs (Intel Xeon).", "r²SCAN single point with band energies (18 atoms, 32 k-points, bands at 10 k-points): 9 s on 4 vCPUs (AMD EPYC).", "r²SCAN+SOC single point with band energies (18 atoms, 32 k-points, with a search for the band edges over many further k-points): 28 s on 16 vCPUs (Intel Xeon).", "Together these used 15 vCPU-minutes."]}}